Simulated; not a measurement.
{"formula": "Ba2Sr3In4", "space_group": "P-3m1", "property": "plasma frequency and Fermi velocity", "method": {"name": "r²SCAN", "program": "The DFT code and BoltzTraP2 26.3.1", "known_error": "In our tests on 28 metals, its plasma frequencies missed the measured ones by 13% in the median and were mostly too high, most of all in the magnets Fe and FeSn, at 1.7 and 2.6 times the measured."}, "notes": ["BoltzTraP2 interpolated the bands from 3923 irreducible k-points. The sums over the Fermi surface are at 300 K, without spin–orbit coupling. The plasma frequency is Drude's, unscreened. All electrons are taken to have one mean free path λ, which isn't calculated. Correlations that make electrons heavier are left out."], "structure": {"cell": {"a": 5.869, "c": 11.518}, "sites": [["Ba", "2d", "1/3", "2/3", 0.2118], ["Sr", "1a", 0, 0, 0], ["Sr", "2d", "1/3", "2/3", 0.5961], ["In", "2c", 0, 0, 0.3718], ["In", "2d", "1/3", "2/3", 0.9097]], "relaxed_in": "r²SCAN", "starting_structure": "a calculated one from the Alexandria database"}, "values": {"plasma_frequency_eV": 2.59, "rms_fermi_velocity_1e5_m_per_s": 3.98, "resistivity_times_mean_free_path_1e-16_ohm_m2": 30.8, "lowest_plasma_frequency_eV": 2.13, "highest_plasma_frequency_eV": 3.34, "resistivity_times_mean_free_path_along_best_axis_1e-16_ohm_m2": 19.6, "resistivity_times_mean_free_path_along_worst_axis_1e-16_ohm_m2": 43.1}, "ground_state": {"method": "r²SCAN", "program": "dft", "energy_above_hull_meV_per_atom": 64, "magnetic_order": "none"}, "notes_on_the_results": {"notes": ["The plasma frequency is 2.13 eV in the ab plane and 3.34 along c, with a root mean square of 2.59. On their own k-mesh, these sums have 0.62 states per eV and atom at the Fermi level.", "The resistivity times λ is 43.1 × 10⁻¹⁶ Ω m² in the ab plane and 19.6 along c, with a harmonic mean of 30.8."]}, "run_times": {"this_property": ["r²SCAN single point with band energies (9 atoms, 196 k-points, bands at 31 k-points): 18 s on 4 vCPUs (AMD EPYC).", "r²SCAN single point with band energies, 11 runs (9 atoms, 196 k-points): from 14 s (bands at 198 k-points) to 62 s (bands at 1,961 k-points) on 16 vCPUs (AMD EPYC), summing to 5.4 min.", "BoltzTraP2, band interpolation and Boltzmann transport, 5 runs (9 atoms): from 2 s (6 bands, 198 irreducible k-points) to 11 s (6 bands, 1,404 irreducible k-points) on 4 vCPUs (Intel Xeon), summing to 22 s.", "BoltzTraP2, band interpolation and Boltzmann transport (9 atoms, 6 bands, 3,923 irreducible k-points): 1.7 min on 32 vCPUs (AMD EPYC).", "Together these used 2.4 vCPU-hours."]}}